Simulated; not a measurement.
{"formula": "La8CoNi2Ru", "space_group": "P2/m", "property": "plasma frequency and Fermi velocity", "method": {"name": "r²SCAN", "program": "The DFT code and BoltzTraP2 26.3.1", "known_error": "In our tests on 28 metals, its plasma frequencies missed the measured ones by 13% in the median and were mostly too high, most of all in the magnets Fe and FeSn, at 1.7 and 2.6 times the measured."}, "notes": ["BoltzTraP2 interpolated the bands from 3239 irreducible k-points. The sums over the Fermi surface are at 300 K, without spin–orbit coupling. The plasma frequency is Drude's, unscreened. All electrons are taken to have one mean free path λ, which isn't calculated. Correlations that make electrons heavier are left out.", "The remaining notes are on the crystal's structure and ground state.", "r²SCAN puts the magnetic metals Cr, Fe and Co too low in energy beside many of their compounds, so one that has been made can seem unstable, most of all where that element is among its competing phases."], "structure": {"cell": {"a": 6.439, "b": 8.438, "c": 6.804, "beta": 92.66}, "sites": [["La", "2m", 0.3709, 0, 0.2607], ["La", "2n", 0.3737, 0.5, 0.2603], ["La", "4o", 0.1365, 0.2439, 0.7785], ["Co", "1a", 0, 0, 0], ["Ni", "2l", 0.5, 0.2495, 0.5], ["Ru", "1b", 0, 0.5, 0]], "relaxed_in": "r²SCAN", "starting_structure": "a calculated one from the Alexandria database"}, "values": {"plasma_frequency_eV": 2.44, "rms_fermi_velocity_1e5_m_per_s": 3.04, "resistivity_times_mean_free_path_1e-16_ohm_m2": 26.7, "lowest_plasma_frequency_eV": 2.1, "highest_plasma_frequency_eV": 2.81, "resistivity_times_mean_free_path_along_best_axis_1e-16_ohm_m2": 20.0, "resistivity_times_mean_free_path_along_worst_axis_1e-16_ohm_m2": 36.1}, "ground_state": {"method": "r²SCAN", "program": "dft", "energy_above_hull_meV_per_atom": 69, "magnetic_order": "none"}, "notes_on_the_results": {"notes": ["The plasma frequency is 2.81 eV at 19° from the normal to the bc plane, 2.36 along b and 2.10 at 19° from c, with a root mean square of 2.44. On their own k-mesh, these sums have 0.76 states per eV and atom at the Fermi level.", "The resistivity times λ is 20.0 × 10⁻¹⁶ Ω m² at 22° from [101], 29.0 along b and 36.1 at 19° from [10−1], with a harmonic mean of 26.7."]}, "run_times": {"this_property": ["r²SCAN single point with band energies, 12 runs (12 atoms, 120 k-points): from 21 s (bands at 65 k-points) to 84 s (bands at 1,079 k-points) on 16 vCPUs, summing to 10 min.", "BoltzTraP2, band interpolation and Boltzmann transport, 4 runs (12 atoms, 9 bands): from 3 s (65 irreducible k-points) to 6 s (1,146 irreducible k-points) on 4 vCPUs (AMD EPYC), summing to 15 s.", "BoltzTraP2, band interpolation and Boltzmann transport (12 atoms, 9 bands, 3,239 irreducible k-points): 84 s on 32 vCPUs (AMD EPYC).", "Together these used 3.5 vCPU-hours."]}}